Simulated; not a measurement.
{"material": "Fd-3m ZrMo₂(111) on Pbcn W₂C(010)", "family": "joints between two conductors", "design": {"substrate": "W2C", "film": "ZrMo2", "fit": 1}, "method": "One abrupt interface between two stoichiometric slabs in vacuum, at 0 K, with the film strained to the substrate. Indices are on the axes of each space group's standard setting. Each crystal was relaxed beforehand in r²SCAN+rVV10 in VASP. The learned potential PET-MAD ranked its faces and endings, and with D3 chose the arrangement, and but for magnetic metals and some other magnets set the film's thinning and inner displacements and each slab's far face, which DFT holds as they are. r²SCAN+rVV10 in our DFT code (PAW, 480 eV, dipole correction) relaxed up to 6 Å on each side of the interface, and the same atoms of each slab alone, for up to three pairs of endings. The values are those of the pair with the highest work of separation less the cost of its two cuts, which is the potential's less what the bare slabs gain in DFT.", "check_against_measurements": {"summary": "The works were compared with published values for 30 pairs. The 6 pairs of solid elements, whose values rest on estimated surface energies, were 0.27 J/m² off (root mean square), but the 24 of a metal on a carbide, nitride or boride, mostly measured as liquid drops and then raised by 28% (the median by which the solid metals' calculated surface energies exceed their liquids' measured surface tensions), were 1.3 J/m² too high on average, and their differences hardly beat predicting none (1.15 against 1.26 J/m²). The work functions of 41 faces, nearly all of elements, were 0.31 eV off, and 0.11 eV too low on average. Works between other compounds, and the distance, are unchecked. About a fifth of the library was added after this comparison: most of its magnets, ordered alloys and semimetals, every crystal of over 24 atoms, and those with Pr, Nd or a noble gas.", "properties": {"work of separation": {"bar": "missed, with an error in a change of 1.18 J/m², against a bar of 0.45 and 1.44 for predicting no change", "least_change_taken_as_resolved": "1.45 J/m²"}, "contact potential": {"bar": "missed, with an error in a change of 0.41 eV, against a bar of 0.30 and 0.82 for predicting no change", "least_change_taken_as_resolved": "0.45 eV"}}}, "warnings": ["Nothing tests how far the two crystals would react in time, or whether this interface could be grown. Other faces, endings or oxygen contents can give very different values."], "substrate": {"formula": "W2C", "space_group": "Pbcn", "lattice_lengths_A": [4.705, 6.063, 5.194], "face": "(010)", "cells_in_the_ending": 1, "outer_planes_before_relaxing": "W₂C, W₂C at 1.6 Å", "on_the_relaxed_bare_face": "each element's outermost atom lies at a depth of 0.0 Å for C and 0.3 Å for W", "bare_work_function_eV": 4.73}, "film": {"formula": "ZrMo2", "space_group": "Fd-3m", "lattice_lengths_A": [7.587, 7.587, 7.587], "face": "(111)", "cells_in_the_ending": 1, "outer_planes_before_relaxing": "Mo₃, Zr at 1.6 Å, Mo at 2.2 Å, Zr at 2.7 Å", "on_the_relaxed_bare_face": "each element's outermost atom lies at a depth of 0.0 Å for Mo and 1.5 Å for Zr", "note": "The lattice lengths are the unstrained crystal's, and the bare levels the strained film's.", "bare_work_function_eV": 4.79}, "fit": "2 cells of ZrMo₂(111) on 2 of W₂C(010), with [10-1] along [001], in 48.9 Å² and 84 atoms; the film is strained by +1.3% and −3.2% in the plane and +0.7% along its normal", "values": {"work_of_separation_J_per_m2": 5.44, "shortest_distance_across_A": 2.13, "contact_potential_eV": 0.05}, "standard_errors": {"work_of_separation_J_per_m2": 0.11, "contact_potential_eV": 0.62, "shortest_distance_across_A": 0.01}, "definitions": {"work_of_separation_J_per_m2": "The energy to part the interface into two relaxed slabs, with the film still strained.", "shortest_distance_across_A": "The shortest distance between an atom of the substrate and one of the film.", "contact_potential_eV": "The film's work function less the substrate's, on the bare faces that join.", "standard_errors": "Rough allowances for tied endings, a field in a slab, charge in r²SCAN's bands or a semimetal's gap on the k-mesh. They aren't statistical, and leave out the method's own error."}, "search": ["the learned potential PET-MAD, with D3's dispersion, relaxed 48 placings of 6 pairs of endings, and has a work of separation of 5.67 J/m² for this one", "W₂C ends, before relaxing and in one cell of its face, in W₂C, W₂C at 1.6 Å", "ZrMo₂ ends, before relaxing and in one cell of its face, in Mo₃, Zr at 1.6 Å, Mo at 2.2 Å, Zr at 2.7 Å"], "other_endings": ["in the same DFT with ZrMo₂ ending in Zr, Mo at 0.5 Å, Zr at 1.1 Å, Mo₃ at 2.7 Å, which ranks 0.21 J/m² behind: contact potential −1.18 eV and work of separation 5.32 J/m², with a bare work function of 3.56 eV for ZrMo₂ and Mo–C nearest across (its joined cell's furthest atom, of Mo, moved 0.71 Å)", "in the same DFT with W₂C ending in W₂C, W₂C at 1.5 Å, which ranks 0.23 J/m² behind: contact potential +0.36 eV and work of separation 5.22 J/m², with a bare work function of 4.43 eV for W₂C and Mo–C nearest across (its joined cell's furthest atom, of Mo, moved 0.46 Å)", "another pair of endings ties with the first, in this ranking or in the potential's alone, so its values could have come first"], "bonding": "shortest distance across 2.13 Å (Mo–C, the film's atom first); contacts within 1.17 times their covalent radii and 0.7 Å of both atoms' shortest: Mo–C 8.2 per nm² at 2.13–2.68 Å, Mo–W 12.3 per nm² at 2.47–3.06 Å, Zr–W 2.0 per nm² at 3.36 Å", "structure": {"cell_A": [[0.0, 5.194, 0.0], [-9.41, 0.0, 0.0], [0.0, 0.0, 38.4]], "symbols": "C W W W W C C W W W W C C W W W W C C W W W W C C W W W W C C W W W W C C W W W W C C W W W W C Zr Mo Zr Mo Mo Mo Zr Mo Zr Mo Mo Mo Zr Mo Zr Mo Mo Mo Zr Mo Zr Mo Mo Mo Zr Mo Zr Mo Mo Mo Zr Mo Zr Mo Mo Mo", "substrate_atoms": 48, "positions_from_the_learned_potential_A": [[-2.36, 3.9, 7.23], [-3.34, 2.19, 7.52], [-1.36, 0.4, 7.51], [-3.51, 4.77, 8.86], [-1.19, 3.01, 8.86], [-4.71, 1.29, 8.85], [-4.7, 3.89, 10.37], [-1.2, 0.43, 10.38], [-3.5, 2.17, 10.38], [-1.14, 3.02, 11.89], [-3.57, 4.77, 11.9], [-2.35, 1.3, 11.92], [-2.3, 3.89, 13.38], [-3.54, 2.19, 13.39], [-1.13, 0.43, 13.43], [-3.51, 4.79, 14.82], [-1.18, 3.04, 15.0], [-4.71, 1.31, 14.91], [-4.7, 3.92, 16.26], [-1.1, 0.48, 16.59], [-3.48, 2.15, 16.4], [-1.32, 3.06, 18.1], [-3.43, 4.74, 17.64], [-2.48, 1.36, 18.06], [-7.06, 3.9, 7.23], [-8.04, 2.19, 7.52], [-6.07, 0.4, 7.51], [-8.22, 4.77, 8.86], [-5.9, 3.01, 8.86], [-0.0, 1.29, 8.85], [-0.0, 3.89, 10.37], [-5.91, 0.43, 10.38], [-8.21, 2.17, 10.38], [-5.84, 3.02, 11.89], [-8.27, 4.77, 11.9], [-7.06, 1.3, 11.92], [-7.09, 3.9, 13.38], [-8.28, 2.17, 13.43], [-5.87, 0.43, 13.41], [-8.24, 4.75, 14.95], [-5.9, 3.02, 14.85], [-0.0, 1.3, 14.98], [-0.01, 3.88, 16.58], [-5.89, 0.5, 16.5], [-8.24, 2.14, 16.5], [-5.84, 3.04, 17.71], [-7.99, 4.68, 17.89], [-7.0, 1.33, 18.2], [-6.57, 0.24, 31.17], [-8.13, 2.83, 30.7], [-4.95, 2.83, 30.21], [-7.28, 1.53, 28.59], [-7.28, 4.14, 28.59], [-4.93, 0.24, 28.6], [-4.92, 2.84, 26.95], [-6.48, 0.24, 26.41], [-8.06, 2.84, 25.85], [-5.7, 4.15, 24.22], [-5.69, 1.55, 24.19], [-8.05, 0.24, 24.21], [-8.06, 2.83, 22.63], [-4.89, 2.82, 22.01], [-6.5, 0.25, 21.46], [-4.11, 1.53, 19.61], [-4.16, 4.13, 19.95], [-6.63, 2.82, 20.06], [-1.87, 2.84, 31.17], [-3.42, 0.24, 30.7], [-0.24, 0.24, 30.21], [-2.57, 4.13, 28.59], [-2.58, 1.54, 28.59], [-0.22, 2.83, 28.6], [-0.22, 0.24, 26.95], [-1.77, 2.84, 26.41], [-3.35, 0.24, 25.85], [-1.0, 1.53, 24.18], [-1.02, 4.12, 24.22], [-3.35, 2.84, 24.19], [-3.35, 0.26, 22.53], [-0.25, 0.31, 22.04], [-1.81, 2.84, 21.43], [-8.93, 4.07, 20.15], [-8.78, 1.55, 19.53], [-1.72, 0.3, 19.72]], "relaxed_positions_A": [[-2.36, 3.9, 7.23], [-3.34, 2.19, 7.52], [-1.36, 0.4, 7.51], [-3.51, 4.77, 8.86], [-1.19, 3.01, 8.86], [-4.71, 1.29, 8.85], [-4.7, 3.89, 10.37], [-1.2, 0.43, 10.38], [-3.5, 2.17, 10.38], [-1.14, 3.02, 11.89], [-3.57, 4.77, 11.9], [-2.35, 1.3, 11.92], [-2.3, 3.88, 13.38], [-3.54, 2.18, 13.4], [-1.15, 0.43, 13.42], [-3.51, 4.78, 14.85], [-1.21, 3.01, 15.02], [-4.7, 1.31, 14.92], [-4.71, 3.91, 16.32], [-1.1, 0.46, 16.61], [-3.5, 2.16, 16.41], [-1.28, 3.05, 18.13], [-3.41, 4.74, 17.68], [-2.45, 1.36, 18.06], [-7.06, 3.9, 7.23], [-8.04, 2.19, 7.52], [-6.07, 0.4, 7.51], [-8.22, 4.77, 8.86], [-5.9, 3.01, 8.86], [-0.0, 1.29, 8.85], [-0.0, 3.89, 10.37], [-5.91, 0.43, 10.38], [-8.21, 2.17, 10.38], [-5.84, 3.02, 11.89], [-8.27, 4.77, 11.9], [-7.06, 1.3, 11.92], [-7.09, 3.9, 13.37], [-8.26, 2.16, 13.43], [-5.87, 0.42, 13.4], [-8.22, 4.75, 14.95], [-5.9, 3.03, 14.87], [-0.03, 1.29, 14.97], [-0.02, 3.87, 16.56], [-5.92, 0.45, 16.43], [-8.25, 2.14, 16.49], [-5.87, 3.0, 17.78], [-8.01, 4.66, 17.91], [-6.98, 1.28, 18.12], [-6.39, 0.35, 31.3], [-7.95, 2.94, 30.82], [-4.77, 2.94, 30.33], [-7.1, 1.64, 28.71], [-7.1, 4.24, 28.71], [-4.75, 0.35, 28.73], [-4.74, 2.95, 27.07], [-6.3, 0.35, 26.54], [-7.88, 2.94, 25.97], [-5.51, 4.25, 24.33], [-5.5, 1.64, 24.32], [-7.87, 0.34, 24.33], [-7.86, 2.93, 22.73], [-4.69, 2.92, 22.15], [-6.32, 0.35, 21.58], [-3.94, 1.65, 19.72], [-3.98, 4.25, 20.05], [-6.44, 2.89, 20.19], [-1.69, 2.95, 31.3], [-3.24, 0.34, 30.82], [-0.06, 0.34, 30.33], [-2.4, 4.24, 28.71], [-2.4, 1.65, 28.71], [-0.05, 2.94, 28.73], [-0.04, 0.35, 27.07], [-1.6, 2.94, 26.54], [-3.17, 0.35, 25.97], [-0.81, 1.65, 24.29], [-0.82, 4.24, 24.32], [-3.14, 2.95, 24.31], [-3.15, 0.36, 22.61], [-0.05, 0.41, 22.1], [-1.63, 2.91, 21.47], [-8.8, 4.17, 20.27], [-8.6, 1.71, 19.48], [-1.55, 0.37, 19.71]], "largest_force_eV_per_A": 0.064}, "run_times": ["structure search with the learned potential PET-MAD and D3 (84 atoms): 207 s on 16 vCPUs (AMD EPYC).", "r²SCAN+rVV10 relaxation of a slab in our DFT code, 7 runs (36 to 84 atoms): 34 to 312 s each on 16 vCPUs (AMD EPYC).", "r²SCAN+rVV10 single point of a slab in our DFT code, 7 runs (36 to 84 atoms): 31 to 188 s each on 16 vCPUs (AMD EPYC, Intel Xeon)."]}